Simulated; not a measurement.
{"formula": "RuRh2Pt2", "space_group": "Immm", "property": "Mössbauer parameters", "of": {"nucleus": "99Ru"}, "method": {"name": "r²SCAN", "program": "dft", "known_error": "In our tests its isomer shifts missed 11 measured ones by 0.06 mm/s on average, of a range of 1.9."}, "notes": ["The parameters are for atoms at rest. Velocities are for the γ ray of 89.4 keV. The coupling is eQVzz, for the excited level's tabulated quadrupole moment Q of +231 mb (Stone, IAEA, INDC(NDS)-0833, 2021).", "The isomer shift is against Ru metal, from the density at the nucleus by a straight line that is fitted to the measured shifts of 11 sites. Four of those are complex ions, which we calculated in salts of our own choice. We haven't compared this nucleus's calculated couplings with measured ones.", "Spin–orbit coupling is left out, which can move the gradients at and beside Pt. In our tests it moved some heavy elements' by next to nothing, and Bi's in Bi₂Se₃ by over half."], "caution": "Some of these results are doubtful; see the notes after them.", "values": {"sites": {"Ru": {"isomer_shift_mm_per_s": -0.11, "quadrupole_coupling_mm_per_s": -0.08, "Vzz_1e21_V_per_m2": -1.1, "asymmetry": 0.06, "Vzz_axis": "along b"}}}, "structure": {"cell": {"a": 2.716, "b": 3.842, "c": 13.703}, "sites": [["Ru", "2a", 0, 0, 0], ["Rh", "4i", 0, 0, 0.4052], ["Pt", "4i", 0, 0, 0.197]], "relaxed_in": "r²SCAN", "starting_structure": "a calculated one from the Alexandria database"}, "ground_state": {"method": "r²SCAN", "program": "dft", "energy_above_hull_meV_per_atom": 27, "magnetic_order": "none"}, "notes_on_the_results": {"notes": ["At Ru, a coarser mesh of k-points changes the quadrupole coupling by 0.01 mm/s.", "By Löwdin's projections, Ru's d orbitals hold 7.15 electrons, and dxy + dx²−y² − (dxz + dyz)/2 − dz² is −0.01, with z along the axis of Vzz. These counts move charge from anions to cations, so they compare only between sites with like neighbours, and to about 0.03 electron. A positive imbalance makes Vzz more positive, but uneven p orbitals, which aren't counted, often outweigh it."]}, "run_times": {"this_property": ["r²SCAN single point with electric field gradients (5 atoms, 5,400 k-points): 17 s on 16 vCPUs (AMD EPYC).", "r²SCAN single point with electric field gradients (5 atoms, 2,688 k-points): 31 s on 4 vCPUs (AMD EPYC).", "r²SCAN single point (5 atoms, 1,280 k-points): 21 s on 4 vCPUs (AMD EPYC).", "Together these used 8.0 vCPU-minutes."]}}